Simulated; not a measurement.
{"formula": "C2H8Br3CdN", "space_group": "P2_1/c", "property": "point defect", "of": {"defect": "Br vacancy", "site": ["Br", "4e", 0.0092, 0.1679, 0.7749]}, "method": {"name": "r²SCAN+rVV10 supercell at one k-point, searched from several starting structures in PBEsol, corrected for its size, and set against HSE06's band edges", "program": "VASP 6.6.1, with our DFT code for the band edges and the permittivity, and pydefect 0.10.1 for the correction", "known_error": "Seven anion vacancies' levels were 0.6 eV from measured ones on average; formation energies were 0.5 eV off for Schottky and Frenkel pairs, nearly all in halides, and a like calculation of neutral oxygen vacancies was 0.8 eV off."}, "notes": ["Charges from +3 to −1 were calculated, in a supercell of 120 atoms whose images lie 10.4 Å apart. There, at one mean-value k-point, away from Γ, VASP relaxed 17 defect structures with PBEsol, and then, with r²SCAN+rVV10, the best at each charge that the defect held. A relaxation stops, often at its first step in the second functional, once it is predicted to gain under 4 meV more in the first or 8 meV in the second, and that gain is counted. One that runs out of steps may have up to 50 meV left. The size correction (after Kumagai and Oba) uses a static permittivity of 4.8 to 6.8 by axis. Of three sites it is on the one that is lowest at a charge of +1, by 0.03 and 0.10 eV in PBEsol. Its other charges were started only there, and on another site its levels may differ.", "Only the nearest neighbours are listed, so longer bonds may be left out.", "The remaining notes are on the crystal's structure and ground state.", "The gap in r²SCAN+rVV10 is typically 20 to 30% too narrow, by our tests."], "caution": "Some of these results are doubtful; see the notes after them.", "structure": {"cell": {"a": 8.781, "b": 13.456, "c": 6.969, "beta": 97.89}, "sites": [["N", "4e", 0.2169, 0.0587, 0.1856], ["H", "4e", 0.1164, 0.0752, 0.0975], ["H", "4e", 0.1714, 0.1547, 0.4078], ["H", "4e", 0.1049, 0.0304, 0.4272], ["H", "4e", 0.2382, 0.5156, 0.6679], ["H", "4e", 0.3054, 0.057, 0.4806], ["H", "4e", 0.3198, 0.1962, 0.1414], ["H", "4e", 0.3517, 0.1016, 0.9713], ["H", "4e", 0.4506, 0.0974, 0.2131], ["Cd", "4e", 0.2127, 0.7442, 0.0268], ["C", "4e", 0.1983, 0.0766, 0.3912], ["C", "4e", 0.3442, 0.1178, 0.1226], ["Br", "4e", 0.0092, 0.1679, 0.7749], ["Br", "4e", 0.2104, 0.5919, 0.288], ["Br", "4e", 0.4192, 0.657, 0.8137]], "relaxed_in": "r²SCAN+rVV10", "starting_structure": "a calculated one from the Materials Project"}, "values": {"stable_charges": null, "transition_levels": null, "formation_energy_with_fermi_level_at_valence_band_top_eV": null, "formation_energy_with_fermi_level_in_mid_gap_eV": null}, "ground_state": {"method": "r²SCAN+rVV10", "program": "our DFT code", "energy_above_hull_meV_per_atom": 58, "magnetic_order": "none"}, "notes_on_the_results": {"notes": ["The band edges are HSE06's, by our DFT code, 4.7 eV apart. Aligned by the mean electrostatic potential, HSE06's valence-band top lies 0.41 eV below r²SCAN+rVV10's, and its conduction-band bottom 0.27 eV above r²SCAN+rVV10's, whose gap is 4.00 eV with the supercell's settings. Unless it is said below, a deep level stays put while those edges move, so its depth changes by that edge's shift.", "The defect's levels aren't settled, since at a charge of +3 the whole cell rearranged. Started from the same rearrangement, the perfect supercell gains nothing that matters in PBEsol, so the rearrangement is the defect's own, and reaches too far for this cell.", "The study goes on without counting those runs of the defect, so none of the numbers below is settled. That leaves no calculated state at a charge of +3, though one there may be stable. It may lie far lower, so any formation energy below may be far too high, and any charge beyond those that were calculated is a guess. As the Fermi level rises through the gap, the defect's charge goes from +1 to −1. (+1/−1) lies 3.20 eV above the valence-band top and 1.48 eV below the conduction-band bottom. It takes more than one electron at once (negative U), and there the charge 0 lies 0.19 eV higher.", "At a charge of +1, its 5 nearest H (at first 2.63 to 3.12 Å away) move by up to 0.4 Å outwards, and its 2 nearest Cd (at first 2.80 to 2.85 Å away) move about 0.35 Å outwards. At a charge of −1, one Cd atom nearby moves 1.4 Å towards the site, and then has 1 Cd at 2.80 Å, 4 H at 2.84 to 3.34 Å and 2 Br at 2.86 Å.", "Formation energy, not settled: 0.93 eV with the Fermi level in mid-gap (−1.41 eV at the valence-band top and 0.31 eV at the conduction-band bottom), with a chemical potential, counted from the element at 0 K, of −1.28 eV for Br, in equilibrium with elemental C, N₂ gas at 1000 K and 1 bar, solid CH₄ from the Materials Project and solid NH₄Br from the Materials Project. By these energies the crystal can't form from Br₂, H₂ and N₂ at 1000 K and 1 bar (−1.08 eV for Br, −0.71 eV for H and −1.03 eV for N), so, of the growths that its competing phases allow, the one that needs the least of those gases is taken, whether or not it is the best. Under the conditions that favour it least, it costs 0.20 eV more. Where the energy is below zero, the defect would form until it had moved the Fermi level. These energies put the crystal 58 meV per atom above its competing phases of other formulas, so it is taken as level with them, which narrows the chemical potentials' range or fixes them.", "At a charge of −1 the defect can capture a hole from the valence-band top, which frees 3.01 eV. Its luminescence isn't settled, since its levels aren't, so these numbers are only for information. The atoms then move, by 16.8 amu^½ Å in mass-weighted distance, and give 1.35 eV to phonons, so the emission peaks at 1.66 eV. Of that relaxation, 0.23 eV is the correction for the cell's size, mostly for the ions' polarisation beyond it. The motion and its forces are only those within the cell. By the forces that set off that motion, the phonons' mean energy is 25 meV, and so the Huang–Rhys factor is 54. That makes the band 0.43 eV wide at half its height in the cold, and 0.64 eV at 300 K. The two states' parabolas cross 0.51 eV up, which is the classical barrier to capture without light. Any error in HSE06's gap passes into these energies. This capture is at the level (0/−1), 3.01 eV above the valence-band top and 1.67 eV below the conduction-band bottom. That isn't among the levels above, since the state at a charge of 0 misses being stable by 0.19 eV where it comes nearest. In that state, with one unpaired electron and 53% of the atoms' spin on one Cd, its 5 nearest H (at first 2.63 to 3.12 Å away) move by up to 0.4 Å outwards and 0.1 Å inwards, and its 2 nearest Cd (at first 2.80 to 2.85 Å away) move by up to 0.4 Å outwards and 0.4 Å inwards.", "At a charge of +3 at least one starting structure didn't settle, or rearranged the whole cell, and is left out."]}, "run_times": {"this_property": ["Our DFT code, r²SCAN single point, 2 runs (60 atoms): 9 s (12 k-points) and 24 s (60 k-points) on 16 vCPUs (AMD EPYC).", "Our DFT code, r²SCAN single point with band energies, 3 runs (60 atoms): from 10 s (12 k-points, bands at 7 k-points) to 36 s (12 k-points, bands at 72 k-points) on 16 vCPUs (AMD EPYC), summing to 56 s.", "Our DFT code, HSE06 single point (60 atoms, 8 k-points): 2.2 min on 32 vCPUs (Intel Xeon).", "Our DFT code, r²SCAN DFPT Γ-point phonons, permittivity and Born charges with their ground state (60 atoms, 12 k-points, further k-points of its own for the field's response): 2.8 min on 16 vCPUs (AMD EPYC).", "pydefect, finite-size charge corrections, 17 runs: 2 to 3 s each on 4 vCPUs, summing to 36 s.", "Its runs, timed or not, include those on the perfect crystal, and any on an element, but not those behind its hull of competing phases."]}}